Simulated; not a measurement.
{"formula": "MoRh2Pd", "space_group": "Pmmn", "property": "electric field gradients and quadrupole couplings", "method": {"name": "r²SCAN", "program": "our DFT code", "known_error": "In our tests on 74 crystals, 83 quadrupole couplings of various elements lay typically 10% from the measured ones, and within 25% four times in five, though small ones can be far off."}, "notes": ["The gradients are for atoms at rest. Vzz is the tensor's principal value of largest size. A coupling is the size of eQVzz/h, for the isotope's tabulated quadrupole moment Q (Stone, IAEA, INDC(NDS)-0833, 2021).", "The gradient at Pd is what is left of large parts that cancel. In our repeats of gradients over 0.3 × 10²¹ V/m² that passed our other checks, our DFT code's and VASP's sizes differed by over a quarter at 3 of 36 sites of Pd and 12 of 55 of Pt."], "caution": "Some of these results are doubtful; see the notes after them.", "structure": {"origin_choice": 2, "cell": {"a": 4.358, "b": 5.536, "c": 4.734}, "sites": [["Mo", "2a", 0.25, 0.25, 0.177], ["Rh", "4e", 0.25, 0.0023, 0.6734], ["Pd", "2b", 0.25, 0.75, 0.1657]], "relaxed_in": "r²SCAN", "starting_structure": "a calculated one from the Alexandria database"}, "values": {"sites": {"Mo": {"Vzz_1e21_V_per_m2": 2.41, "asymmetry": 0.3, "Vzz_axis": "along b (towards a neighbouring Pd)", "isotope": "95Mo", "quadrupole_coupling_size_MHz": 1.28, "highest_NQR_line_MHz": 0.378}, "Rh": {"Vzz_1e21_V_per_m2": -1.91, "asymmetry": 0.74}, "Pd": {"Vzz_1e21_V_per_m2": 3.12, "asymmetry": 0.65, "isotope": "105Pd", "quadrupole_coupling_size_MHz": 49.8, "highest_NQR_line_MHz": 13.9}}}, "ground_state": {"method": "r²SCAN", "program": "our DFT code", "energy_above_hull_meV_per_atom": 41, "magnetic_order": "none"}, "notes_on_the_results": {"notes": ["By Löwdin's projections, Mo's d orbitals hold 5.11 electrons, and dxy + dx²−y² − (dxz + dyz)/2 − dz² is +0.07, with z along the axis of Vzz. These counts move charge from anions to cations, so they compare only between sites with like neighbours, and to about 0.03 electron. A positive imbalance makes Vzz more positive, but uneven p orbitals, which aren't counted, often outweigh it.", "At Rh and Pd, a coarser mesh of k-points may change the gradient by up to a quarter, or by 0.04 × 10²¹ V/m² where it is small."]}, "run_times": {"this_property": ["Our DFT code, r²SCAN single point with electric field gradients, 2 runs (8 atoms): 9 s (1,600 k-points) and 26 s (3,388 k-points) on 16 vCPUs (AMD EPYC).", "Our DFT code, r²SCAN single point (8 atoms, 756 k-points): 42 s on 4 vCPUs (Intel Xeon).", "Together these used 12 vCPU-minutes."]}}